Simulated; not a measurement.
{"formula": "Nd2ZnMnO6", "space_group": "C2/m", "property": "effective masses", "method": {"name": "r²SCAN+U without spin–orbit coupling or phonons, as the bare bands' conductivity masses, averaged over each edge's carriers at 300 K", "program": "Our DFT code and BoltzTraP2 26.3.1", "known_error": "We have no test on magnets, whose masses depend strongly on the functional and the U."}, "notes": ["A carrier's mass is the harmonic mean over directions.", "The distance to the next band is the least at one k-point, among the states within 0.1 eV of the edge.", "The masses are averaged over magnetic domains.", "Real 4f levels, which are left out, can lie within the gap, and then take the place of a band edge.", "The moments are held in their order, which a real crystal may have lost at 300 K. Another order, even of nearly the same energy, can halve or double a heavy mass.", "These masses can depend strongly on the U, and with the same U two codes differed by a quarter in one of our tests. Real carriers in such a crystal may hop as small polarons, which are left out.", "The remaining notes are on the crystal's structure and ground state.", "Nd is calculated as trivalent, with its 4f electrons held in the core, so their moment and levels are left out. Its PAW file is pslibrary's, regenerated with an added f projector that was set by agreement with VASP.", "In our tests on oxides, the gap in r²SCAN with a U missed measured ones by 0.5 eV on average, and was about as often too wide as too narrow.", "r²SCAN+U can choose the wrong magnetic order, or give one to a crystal that really has none."], "structure": {"cell": {"a": 9.447, "b": 5.396, "c": 5.516, "beta": 124.97}, "sites": [["Nd", "4i", 0.2491, 0, 0.7381], ["Zn", "2a", 0, 0, 0], ["Mn", "2d", 0, 0.5, 0.5], ["O", "4i", 0.2621, 0, 0.1758], ["O", "8j", 0.0492, 0.2566, 0.3109]], "relaxed_in": "r²SCAN+U (U = 1.7 eV on Mn)", "starting_structure": "a calculated one from the Alexandria database"}, "values": {"electron_mass_mₑ": 1.2, "electron_masses_by_direction_mₑ": {"at 5° from [10−1]": 1.1, "at 25° from the normal to the ab plane": 1.3, "along b": 1.4}, "electron_density_of_states_mass_mₑ": 1.2, "effective_density_of_conduction_states_at_300_K_per_cm3": 3.2e+19, "distance_to_the_next_conduction_band_of_its_spin_eV": 0.58, "hole_mass_mₑ": 1.2, "hole_masses_by_direction_mₑ": {"along b": 0.73, "at 5° from c": 0.99, "at 5° from the normal to the bc plane": 22}, "hole_density_of_states_mass_mₑ": 2.9, "effective_density_of_valence_states_at_300_K_per_cm3": 1.2e+20, "distance_to_the_next_valence_band_of_its_spin_eV": 0.05}, "ground_state": {"method": "r²SCAN+U", "program": "our DFT code", "energy_above_hull_meV_per_atom": 0, "magnetic_order_without_4f_moments": "antiferromagnetic"}, "notes_on_the_results": {"notes": ["The magnetic cell is twice as large as the crystal's primitive cell. That folds the bands, so the next band can be the same one, brought from another wavevector."]}, "run_times": {"this_property": ["Our DFT code, r²SCAN+U single point with band energies, 5 runs (20 atoms, 192 k-points, spin-polarised): from 36 s (bands at 266 k-points) to 2.0 min (bands at 320 k-points) on 16 vCPUs, summing to 6.2 min.", "BoltzTraP2, band interpolation and Boltzmann transport (20 atoms, 10 bands, 662 irreducible k-points): 12 s on 4 vCPUs (Intel Xeon).", "Together these used 1.7 vCPU-hours."]}}